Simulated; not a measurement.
{"formula": "KZr2(PO4)3", "space_group": "R-3c", "property": "spin–orbit splittings at the band edges", "method": {"name": "r²SCAN with spin–orbit coupling", "program": "dft", "known_error": "In our tests on 11 semiconductors with no atom heavier than tellurium, r²SCAN's split-off energies were typically 5% under the measured ones (in Carrier and Wei, arXiv:cond-mat/0403409), while its gaps are usually too narrow, and its spin splittings have had only one test against measurement (Sakano et al., arXiv:1205.3005)."}, "notes": ["The bands, and so the gap, were made self-consistent with spin–orbit coupling, with no atom moved.", "The crystal has an inversion, which with time reversal keeps every level twofold, so no band's spins are split.", "Coordinates of k are in the reciprocal axes of the conventional cell.", "The remaining notes are on the crystal's structure and ground state.", "The gap in r²SCAN is typically 20 to 30% too narrow, by our tests."], "structure": {"cell": {"a": 8.78, "c": 23.976}, "sites": [["K", "6b", 0, 0, 0], ["Zr", "12c", 0, 0, 0.1492], ["P", "18e", 0.2872, 0, 0.25], ["O", "36f", 0.0256, 0.1987, 0.9045], ["O", "36f", 0.0413, 0.2098, 0.1988]], "relaxed_in": "r²SCAN", "starting_structure": "a measured one from the Crystallography Open Database"}, "values": {"r²SCAN_gap_without_the_coupling_eV": 5.09, "r²SCAN_gap_with_the_coupling_eV": 5.08, "valence_top_at": "Γ", "conduction_bottom_at": "near k = (0, 0, 0.88)", "valence_spin_splitting_meV": 0, "valence_spin_splitting_coefficient_α_eV_Å": 0, "conduction_spin_splitting_meV": 0, "conduction_spin_splitting_coefficient_α_eV_Å": 0}, "ground_state": {"method": "r²SCAN", "program": "dft", "energy_above_hull_meV_per_atom": 0, "magnetic_order": "none"}, "notes_on_the_results": {"notes": ["Without the coupling, neither edge is a threefold level that lies clear of the other bands, so no split-off energy is given."]}, "run_times": {"this_property": ["r²SCAN+SOC single point with band energies (36 atoms, 25 k-points, with a search for the band edges over many further k-points): 27 s on 16 vCPUs (AMD EPYC)."]}}